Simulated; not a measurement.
{"formula": "Ba3In4Sn2", "space_group": "C2/m", "property": "orbital make-up of the electronic states", "method": {"name": "r²SCAN, with Löwdin's projections of the states", "program": "our DFT code", "known_error": "In our tests on 61 crystals, our DFT code and VASP agreed within 0.05 eV on a centre and 1 point on a share nine times in ten, but another choice of orbitals often changes a share by 10 to 60% of itself, and typically moves a centre by 0.1 eV, or by 0.3 for an early metal's d and 0.7 for a metal's p."}, "notes": ["Our DFT code projects the states on free atoms' orbitals, made orthogonal by Löwdin's method, and our own script averages over energy, so counts and shares are approximate.", "A shell's centre is the mean energy of the middle 80% of its filled states, over all its element's atoms, and its marks are the means around their 10% and 90% points. Its count includes its share of the bonds, so a formally empty shell has one too.", "Energies are from the Fermi level, and states are counted down to −17 eV. A shell may have gaps between its marks, so its centre is a mean and needn't be a level. Weight in a distant band can pull a mark far out, and the centre too.", "Densities of states are of both spins, and are converged to about 5%, except beside narrow peaks and in dips. Those at the Fermi level are averaged over about 0.1 eV, so beside a steep edge they take in its tail.", "The rest of the states lies in shells that aren't named, such as most elements' outer s, or in no orbital, as between the atoms. Most metals' empty p shells aren't projected on, so their neighbours' counts and shares take in part of that weight.", "The empty d shell of Ba is projected on for the shares, and not for the counts.", "The d shell of Ba is wide enough to take in part of the neighbours' states, so its weight at the Fermi level can be too high.", "These states are calculated without spin–orbit coupling, which would split Ba 5p, In 5p and Sn 5p."], "values": {"filled_shells": {"Ba 5p": {"electrons_per_atom": 6.0, "centre_eV": -14.03, "lower_mark_eV": -14.1, "upper_mark_eV": -13.9}, "In 5s": {"electrons_per_atom": 1.2, "centre_eV": -5.7, "lower_mark_eV": -8.1, "upper_mark_eV": -2.6}, "In 5p": {"electrons_per_atom": 2.5, "centre_eV": -2.25, "lower_mark_eV": -7.4, "upper_mark_eV": -0.5}, "Sn 5s": {"electrons_per_atom": 1.4, "centre_eV": -7.43, "lower_mark_eV": -8.4, "upper_mark_eV": -4.2}, "Sn 5p": {"electrons_per_atom": 3.3, "centre_eV": -2.04, "lower_mark_eV": -5.6, "upper_mark_eV": -0.7}}, "states_at_the_fermi_level_per_eV_per_atom": 0.34, "mean_states_per_eV_per_atom_in_ranges_from_the_fermi_level": {"−1.5 to 0 eV": 0.6, "−0.3 to 0 eV": 0.24, "0 to 0.3 eV": 0.36, "0 to 1.5 eV": 0.45}, "shares_at_the_fermi_level_percent": {"Ba 5d": 43, "In 5p": 38, "Sn 5p": 11, "In 5s": 4, "Sn 5s": 1, "the rest": 3}, "states_at_the_fermi_level_per_eV_per_atom_of_its_element": {"Ba 5d": 0.44, "In 5s": 0.031, "In 5p": 0.29, "Sn 5s": 0.015, "Sn 5p": 0.16}}, "structure": {"cell": {"a": 13.343, "b": 4.886, "c": 9.902, "beta": 98.67}, "sites": [["Ba", "2a", 0, 0, 0], ["Ba", "4i", 0.3261, 0, 0.3394], ["In", "4i", 0.0247, 0, 0.3631], ["In", "4i", 0.2584, 0, 0.9307], ["Sn", "4i", 0.3823, 0, 0.7159]], "relaxed_in": "r²SCAN", "starting_structure": "a calculated one from the Alexandria database"}, "ground_state": {"method": "r²SCAN", "program": "our DFT code", "energy_above_hull_meV_per_atom": 18, "magnetic_order": "none"}, "notes_on_the_results": {"notes": ["Within 1.5 eV of the Fermi level the density of states, per eV and atom and averaged over about 0.1 eV, is highest (0.83) at −1.25 eV. It stays above half of that from −2.43 to −0.38 eV, which reaches beyond those 1.5 eV. Within 1.5 eV of the Fermi level it is lowest (0.21) at −0.20 eV."]}, "run_times": {"this_property": ["Our DFT code, r²SCAN single point with density of states, 2 runs (9 atoms, 256 k-points, 1,372-point k-mesh for the density of states): 53 to 58 s each on 16 vCPUs (AMD EPYC).", "Of these, the runs added for the analysis of the shells (methods run: r²SCAN) used 14 vCPU-minutes.", "Of these, the runs added for the analysis of the Fermi level (methods run: r²SCAN) used 15 vCPU-minutes.", "A calculation may also rest on runs that weren't added for it."]}}